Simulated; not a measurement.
{"series": "Ions by the loss of NH2 from Ru(NH2)ₙ, in the gas", "what_changes": "the number of NH2 ligands, n", "about": "These values are gathered from the members' own records, and the series may have further members that aren't given here. A pair of members is compared in the methods that have both. The methods disagree on it if two put it in opposite orders, each by more than any stated margin, and it's otherwise too close to tell if one is within that margin. Signs are counted likewise. A percentage is null where the mean size is within the margin. Agreement between methods doesn't show that they're right.", "quantities": [{"quantity": "the threshold at 0 K of dissociative attachment, with the electron on what is lost, in eV", "methods_and_checks": ["A threshold is the least energy that an electron has to bring for the parts at rest, with no barrier or resonance calculated, and a negative one means that the step gives out energy. Single points in PySCF, in a triple-zeta basis with diffuse functions (quadruple zeta for CCSD(T)), on ωB97X-D3(BJ) structures, with a shared spin–orbit shift and, unless the value is vertical, zero-point energy. A member may never have been made. Each ion has the lowest form that any start reached. Other isomers weren't searched for, and may lie lower. Thresholds of attachment aren't checked against measurements."], "members": [{"member": "e⁻ + Ru(NH2) → Ru + NH2⁻", "note": "One determinant may give only part of the spin–orbit lowering of the free Ru, so thresholds that produce it may be too high.", "ωB97M-V": 2.15, "PBE0-D3(BJ)": 2.08, "r²SCAN-D4": 2.16, "B2GP-PLYP-D3(BJ)": 2.0, "CCSD(T)": 1.92}, {"member": "e⁻ + Ru(NH2)2 → Ru(NH2) + NH2⁻", "note": "The quintet of Ru(NH2)2 lies too close to its triplet to be sure of its spin.", "ωB97M-V": 2.42, "PBE0-D3(BJ)": 2.57, "r²SCAN-D4": 2.67, "B2GP-PLYP-D3(BJ)": 2.53, "CCSD(T)": 2.51}, {"member": "e⁻ + Ru(NH2)3 → Ru(NH2)2 + NH2⁻", "note": "The quintet of Ru(NH2)2 lies too close to its triplet to be sure of its spin.", "ωB97M-V": 2.6, "PBE0-D3(BJ)": 2.74, "r²SCAN-D4": 2.76, "B2GP-PLYP-D3(BJ)": 2.71, "CCSD(T)": 2.61}], "agreement": {"margin": 0.05, "all methods": {"on_each_member's_sign": {"agree": 3, "disagree": 0}, "on_each_pair's_order": {"agree": 3, "disagree": 0}}, "PBE0-D3(BJ) against ωB97M-V": {"on_each_member's_sign": {"agree": 3, "disagree": 0}, "on_each_pair's_order": {"agree": 3, "disagree": 0}, "mean_difference": 0.0733, "mean_absolute_difference_as_percent_of_the_mean_size": 5.0, "mean_absolute_difference_in_changes_between_members_as_percent_of_their_mean_size": 48.9}, "r²SCAN-D4 against ωB97M-V": {"on_each_member's_sign": {"agree": 3, "disagree": 0}, "on_each_pair's_order": {"agree": 3, "disagree": 0}, "mean_difference": 0.14, "mean_absolute_difference_as_percent_of_the_mean_size": 5.9, "mean_absolute_difference_in_changes_between_members_as_percent_of_their_mean_size": 53.3}, "B2GP-PLYP-D3(BJ) against ωB97M-V": {"on_each_member's_sign": {"agree": 3, "disagree": 0}, "on_each_pair's_order": {"agree": 3, "disagree": 0}, "mean_difference": 0.0233, "mean_absolute_difference_as_percent_of_the_mean_size": 5.2, "mean_absolute_difference_in_changes_between_members_as_percent_of_their_mean_size": 57.8}, "CCSD(T) against ωB97M-V": {"on_each_member's_sign": {"agree": 3, "disagree": 0}, "on_each_pair's_order": {"agree": 3, "disagree": 0}, "mean_difference": -0.0433, "mean_absolute_difference_as_percent_of_the_mean_size": 4.6, "mean_absolute_difference_in_changes_between_members_as_percent_of_their_mean_size": 71.1}}}, {"quantity": "the threshold at 0 K of dissociative ionisation, in eV", "methods_and_checks": ["A threshold is the least energy that an electron has to bring for the parts at rest, with no barrier or resonance calculated, and a negative one means that the step gives out energy. Single points in PySCF, in a triple-zeta basis with diffuse functions (quadruple zeta for CCSD(T)), on ωB97X-D3(BJ) structures, with a shared spin–orbit shift and, unless the value is vertical, zero-point energy. A member may never have been made. Each ion has the lowest form that any start reached. Other isomers weren't searched for, and may lie lower. The check that follows covers only the members that are marked as within it. On 16 measured thresholds of dissociative ionisation (of halomethanes, three hydrides and three carbonyls), ωB97M-V is off by a mean of 0.25 eV (2.1%), which passes the limit of 3% that was set beforehand, as do its trends."], "members": [{"member": "e⁻ + Ru(NH2) → Ru⁺ + NH2 + 2 e⁻", "note": "One determinant may give only part of the spin–orbit lowering of the free Ru⁺, so thresholds that produce it may be too high.", "ωB97M-V": 9.7, "PBE0-D3(BJ)": 9.93, "r²SCAN-D4": 10.2, "B2GP-PLYP-D3(BJ)": 9.79, "CCSD(T)": 9.86}, {"member": "e⁻ + Ru(NH2)2 → Ru(NH2)⁺ + NH2 + 2 e⁻", "note": "The quintet of Ru(NH2)2 lies too close to its triplet to be sure of its spin.", "ωB97M-V": 10.39, "PBE0-D3(BJ)": 10.36, "r²SCAN-D4": 10.46, "B2GP-PLYP-D3(BJ)": 10.42, "CCSD(T)": 10.5}, {"member": "e⁻ + Ru(NH2)3 → Ru(NH2)2⁺ + NH2 + 2 e⁻", "ωB97M-V": 10.58, "PBE0-D3(BJ)": 10.56, "r²SCAN-D4": 10.55, "B2GP-PLYP-D3(BJ)": 10.55, "CCSD(T)": 10.57}], "agreement": {"margin": 0.05, "all methods": {"on_each_member's_sign": {"agree": 3, "disagree": 0}, "on_each_pair's_order": {"agree": 3, "disagree": 0}}, "PBE0-D3(BJ) against ωB97M-V": {"on_each_member's_sign": {"agree": 3, "disagree": 0}, "on_each_pair's_order": {"agree": 3, "disagree": 0}, "mean_difference": 0.06, "mean_absolute_difference_as_percent_of_the_mean_size": 0.9, "mean_absolute_difference_in_changes_between_members_as_percent_of_their_mean_size": 29.5}, "r²SCAN-D4 against ωB97M-V": {"on_each_member's_sign": {"agree": 3, "disagree": 0}, "on_each_pair's_order": {"agree": 3, "disagree": 0}, "mean_difference": 0.18, "mean_absolute_difference_as_percent_of_the_mean_size": 2.0, "mean_absolute_difference_in_changes_between_members_as_percent_of_their_mean_size": 60.2}, "B2GP-PLYP-D3(BJ) against ωB97M-V": {"on_each_member's_sign": {"agree": 3, "disagree": 0}, "on_each_pair's_order": {"agree": 3, "disagree": 0}, "mean_difference": 0.03, "mean_absolute_difference_as_percent_of_the_mean_size": 0.5, "mean_absolute_difference_in_changes_between_members_as_percent_of_their_mean_size": 13.6}, "CCSD(T) against ωB97M-V": {"on_each_member's_sign": {"agree": 3, "disagree": 0}, "on_each_pair's_order": {"agree": 3, "disagree": 0}, "mean_difference": 0.0867, "mean_absolute_difference_as_percent_of_the_mean_size": 0.9, "mean_absolute_difference_in_changes_between_members_as_percent_of_their_mean_size": 19.3}}}, {"quantity": "the threshold at 0 K of dissociative attachment, with the electron on what remains, in eV", "methods_and_checks": ["A threshold is the least energy that an electron has to bring for the parts at rest, with no barrier or resonance calculated, and a negative one means that the step gives out energy. Single points in PySCF, in a triple-zeta basis with diffuse functions (quadruple zeta for CCSD(T)), on ωB97X-D3(BJ) structures, with a shared spin–orbit shift and, unless the value is vertical, zero-point energy. A member may never have been made. Each ion has the lowest form that any start reached. Other isomers weren't searched for, and may lie lower. Thresholds of attachment aren't checked against measurements."], "members": [{"member": "e⁻ + Ru(NH2) → Ru⁻ + NH2", "note": "One determinant may give only part of the spin–orbit lowering of the free Ru⁻, so thresholds that produce it may be too high.", "ωB97M-V": 1.87, "PBE0-D3(BJ)": 1.85, "r²SCAN-D4": 1.85, "B2GP-PLYP-D3(BJ)": 1.78, "CCSD(T)": 1.62}, {"member": "e⁻ + Ru(NH2)2 → Ru(NH2)⁻ + NH2", "note": "The methods disagree on the spin of Ru(NH2)⁻: the quintet is lower in B2GP-PLYP-D3(BJ), by up to 0.04 eV. The relaxed Ru(NH2)⁻ is taken as the triplet in every method. The quintet of Ru(NH2)2 lies too close to its triplet to be sure of its spin. Its own record has more doubts.", "ωB97M-V": 2.35, "PBE0-D3(BJ)": 2.4, "r²SCAN-D4": 2.37, "B2GP-PLYP-D3(BJ)": 2.48, "CCSD(T)": 2.32}, {"member": "e⁻ + Ru(NH2)3 → Ru(NH2)2⁻ + NH2", "note": "Ru(NH2)2⁻ keeps 2 imaginary modes, of up to 130i cm⁻¹, which pushing the atoms that way didn't remove.", "ωB97M-V": 2.08, "PBE0-D3(BJ)": 2.27, "r²SCAN-D4": 2.27, "B2GP-PLYP-D3(BJ)": 2.18, "CCSD(T)": 2.02}], "agreement": {"margin": 0.05, "all methods": {"on_each_member's_sign": {"agree": 3, "disagree": 0}, "on_each_pair's_order": {"agree": 3, "disagree": 0}}, "PBE0-D3(BJ) against ωB97M-V": {"on_each_member's_sign": {"agree": 3, "disagree": 0}, "on_each_pair's_order": {"agree": 3, "disagree": 0}, "mean_difference": 0.0733, "mean_absolute_difference_as_percent_of_the_mean_size": 4.1, "mean_absolute_difference_in_changes_between_members_as_percent_of_their_mean_size": 43.7}, "r²SCAN-D4 against ωB97M-V": {"on_each_member's_sign": {"agree": 3, "disagree": 0}, "on_each_pair's_order": {"agree": 3, "disagree": 0}, "mean_difference": 0.0633, "mean_absolute_difference_as_percent_of_the_mean_size": 3.7, "mean_absolute_difference_in_changes_between_members_as_percent_of_their_mean_size": 43.7}, "B2GP-PLYP-D3(BJ) against ωB97M-V": {"on_each_member's_sign": {"agree": 3, "disagree": 0}, "on_each_pair's_order": {"agree": 3, "disagree": 0}, "mean_difference": 0.0467, "mean_absolute_difference_as_percent_of_the_mean_size": 5.1, "mean_absolute_difference_in_changes_between_members_as_percent_of_their_mean_size": 45.8}, "CCSD(T) against ωB97M-V": {"on_each_member's_sign": {"agree": 3, "disagree": 0}, "on_each_pair's_order": {"agree": 3, "disagree": 0}, "mean_difference": -0.113, "mean_absolute_difference_as_percent_of_the_mean_size": 5.4, "mean_absolute_difference_in_changes_between_members_as_percent_of_their_mean_size": 45.8}}}]}